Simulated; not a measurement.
{"formula": "LiCdBO3", "space_group": "P-6", "property": "Bader charges", "method": {"name": "r²SCAN, with Bader's analysis of the density", "program": "our DFT code", "known_error": "In our tests on over 100 crystals, our DFT code's and VASP's mean charges of an element differed by 0.01 e in the median, and by about 0.3 e at most, in perchlorates, where our DFT code's match a calculation with all the electrons."}, "notes": ["A Bader charge is not an oxidation state: in a salt it's usually smaller, and in an alloy it also counts how the atoms share the space.", "Our own script averages the atoms' charges, and gives any maximum of the density on a bond between two like atoms of a non-metal or metalloid to those atoms.", "The remaining notes are on the crystal's structure and ground state.", "The gap in r²SCAN is typically 20 to 30% too narrow, by our tests."], "values": {"mean_charges_e": {"Li": 0.9, "Cd": 1.32, "B": 2.4, "O": -1.54}, "mean_basin_volumes_Å3": {"Li": 3.0, "Cd": 15.3, "B": 1.6, "O": 15.0}}, "structure": {"cell": {"a": 8.312, "c": 3.255}, "sites": [["Li", "3j", 0.3832, 0.0413, 0], ["Cd", "3k", 0.0302, 0.7027, 0.5], ["B", "1a", 0, 0, 0], ["B", "1c", "1/3", "2/3", 0], ["B", "1f", "2/3", "1/3", 0.5], ["O", "3j", 0.1915, 0.1055, 0], ["O", "3j", 0.2276, 0.4755, 0], ["O", "3k", 0.5402, 0.1446, 0.5]], "relaxed_in": "r²SCAN", "starting_structure": "a measured one from the Crystallography Open Database"}, "ground_state": {"method": "r²SCAN", "program": "our DFT code", "energy_above_hull_meV_per_atom": 0, "magnetic_order": "none"}, "run_times": {"this_property": ["Our DFT code, r²SCAN single point with Bader charges (18 atoms, 300 k-points): 27 s on 4 vCPUs (AMD EPYC)."]}}